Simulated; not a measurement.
{"formula": "Rb8Fe2O7", "space_group": "P2_1/c", "property": "Bader charges", "method": {"name": "r²SCAN+U (U = 2.5 eV on Fe), with Bader's analysis of the density", "program": "our DFT code", "known_error": "In our tests on over 100 crystals, our DFT code's and VASP's mean charges of an element differed by 0.01 e in the median, and by about 0.3 e at most, in perchlorates, where our DFT code's match a calculation with all the electrons."}, "notes": ["A Bader charge is not an oxidation state: in a salt it's usually smaller, and in an alloy it also counts how the atoms share the space.", "Our own script averages the atoms' charges, and gives any maximum of the density on a bond between two like atoms of a non-metal or metalloid to those atoms.", "The remaining notes are on the crystal's structure and ground state.", "In our tests on oxides, the gap in r²SCAN with a U missed measured ones by 0.5 eV on average, and was about as often too wide as too narrow.", "r²SCAN+U can choose the wrong magnetic order, or give one to a crystal that really has none."], "structure": {"cell": {"a": 6.975, "b": 17.394, "c": 6.916, "beta": 118.98}, "sites": [["Rb", "4e", 0.2188, 0.1904, 0.4533], ["Rb", "4e", 0.2293, 0.5046, 0.9601], ["Rb", "4e", 0.235, 0.7109, 0.9507], ["Rb", "4e", 0.3623, 0.0806, 0.0051], ["Fe", "4e", 0.142, 0.5965, 0.5012], ["O", "2a", 0, 0, 0], ["O", "4e", 0.0425, 0.1763, 0.9956], ["O", "4e", 0.1651, 0.6042, 0.2398], ["O", "4e", 0.4197, 0.5997, 0.7586]], "relaxed_in": "r²SCAN+U (U = 2.5 eV on Fe)", "starting_structure": "a calculated one from the Materials Project"}, "values": {"mean_charges_e": {"Rb": 0.8, "Fe": 1.68, "O": -1.4}, "mean_basin_volumes_Å3": {"Rb": 26.9, "Fe": 9.9, "O": 18.7}}, "ground_state": {"method": "r²SCAN+U", "program": "our DFT code", "energy_above_hull_meV_per_atom": 0, "magnetic_order": "antiferromagnetic"}, "run_times": {"this_property": ["Our DFT code, r²SCAN+U single point with Bader charges (68 atoms, 36 k-points, spin-polarised): 11 min on 16 vCPUs (AMD EPYC)."]}}